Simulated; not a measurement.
{"formula": "NaLi2AcAs2", "space_group": "P-3m1", "property": "Bader charges", "method": {"name": "r²SCAN, with Bader's analysis of the density", "program": "our DFT code", "known_error": "In our tests on over 100 crystals, our DFT code's and VASP's mean charges of an element differed by 0.01 e in the median, and by about 0.3 e at most, in perchlorates, where our DFT code's match a calculation with all the electrons."}, "notes": ["A Bader charge is not an oxidation state: in a salt it's usually smaller, and in an alloy it also counts how the atoms share the space.", "Our own script averages the atoms' charges, and gives any maximum of the density on a bond between two like atoms of a non-metal or metalloid to those atoms.", "The values leave out spin–orbit coupling.", "The remaining notes are on the crystal's structure and ground state.", "The gap in r²SCAN is typically 20 to 30% too narrow, by our tests."], "values": {"mean_charges_e": {"Na": 0.79, "Li": 0.86, "Ac": 1.81, "As": -2.16}, "mean_basin_volumes_Å3": {"Na": 9.2, "Li": 3.9, "Ac": 27.1, "As": 43.4}}, "structure": {"cell": {"a": 4.514, "c": 7.414}, "sites": [["Na", "1a", 0, 0, 0], ["Li", "2d", "1/3", "2/3", 0.1451], ["Ac", "1b", 0, 0, 0.5], ["As", "2d", "1/3", "2/3", 0.7596]], "relaxed_in": "r²SCAN", "starting_structure": "a calculated one from the Alexandria database"}, "ground_state": {"method": "r²SCAN", "program": "our DFT code", "energy_above_hull_meV_per_atom": 0, "magnetic_order": "none"}, "run_times": {"this_property": ["Our DFT code, r²SCAN single point with Bader charges (6 atoms, 320 k-points): 13 s on 4 vCPUs (Intel Xeon)."]}}